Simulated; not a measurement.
{"formula": "C6H12CuN2O4", "space_group": "P2_1/c", "property": "band gap", "method": {"name": "HSE06, without phonons or spin–orbit coupling", "program": "dft", "known_error": "In our tests on nine magnetic oxides of copper, HSE06's gap was always wider than the measured one, by 1.4 eV on average."}, "notes": ["HSE06's band edges were sought on its k-mesh, at points where the ground state's bands lie at or near their edges, and where its own levels pointed to a narrower gap. So a place that symmetry doesn't fix is usually taken from those bands, and is only rough.", "Excitations within a partly filled d shell can absorb light far below this gap.", "Coordinates of k are in the reciprocal axes of the conventional cell.", "The remaining notes are on the crystal's structure and ground state.", "r²SCAN binds monovalent Cu in oxides too weakly against divalent Cu and the metal, by about 0.1 eV for each Cu atom in our test against measurement. So it makes Cu₂O unstable against CuO and Cu, though the real one is stable.", "r²SCAN+rVV10 can choose the wrong magnetic order, or give one to a crystal that really has none."], "caution": "The crystal's structure or ground state is in some doubt; see the notes after the results.", "values": {"band_gap_eV": 4.12, "gap_type": "direct", "valence_top_at": "near k = (0.26, 0.28, −0.42)", "conduction_bottom_at": "near k = (0.26, 0.28, −0.42)", "least_direct_gap_eV": 4.12, "sizes_of_the_largest_moments_within_atomic_spheres_μB": {"Cu": 0.73}}, "structure": {"cell": {"a": 7.763, "b": 5.737, "c": 8.949, "beta": 90.22}, "sites": [["N", "4e", 0.1978, 0.154, 0.8978], ["H", "4e", 0.1437, 0.2369, 0.8076], ["H", "4e", 0.2187, 0.0335, 0.5175], ["H", "4e", 0.3439, 0.23, 0.0865], ["H", "4e", 0.3702, 0.6142, 0.4411], ["H", "4e", 0.3978, 0.0102, 0.7614], ["H", "4e", 0.4105, 0.1184, 0.4226], ["Cu", "2a", 0, 0, 0], ["C", "4e", 0.1848, 0.7334, 0.2857], ["C", "4e", 0.3022, 0.5422, 0.3442], ["C", "4e", 0.2993, 0.1806, 0.4862], ["O", "4e", 0.04, 0.751, 0.3537], ["O", "4e", 0.2326, 0.6368, 0.6834]], "relaxed_in": "r²SCAN+rVV10", "starting_structure": "a measured one from the Crystallography Open Database"}, "ground_state": {"method": "r²SCAN+rVV10", "program": "dft", "energy_above_hull_meV_per_atom": 153, "band_gap_eV": 1.83, "magnetic_order": "antiferromagnetic", "kind_of_order_is_decided_in_this_method": false}, "notes_on_the_results": {"notes": ["The valence bands are as high at the zone-boundary point k = (0, 0.5, 0.5), to within 0.01 eV.", "The conduction bands are as low at the zone-boundary point k = (0.5, 0.5, 0), to within 0.01 eV.", "The remaining notes are on the crystal's structure and ground state.", "Its volume ends 6% smaller than in the measured structure from which it began. The calculation leaves out thermal and zero-point expansion.", "The magnetic order is undecided, since the lowest states are too close to rank with confidence.", "The gap depends on the order: in r²SCAN+rVV10 and on the same k-points, another state, with a net moment of 1.0 μB per formula unit, has a gap that is 0.07 eV narrower."]}, "run_times": {"this_property": ["HSE06 single point with band energies (50 atoms, 24 k-points, bands at 6 k-points, spin-polarised): 68 s on 16 vCPUs (AMD EPYC)."]}}